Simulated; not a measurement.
{"title": "On amorphous AlF₃, one Al atom takes 2 acac in exchange for the surface's halide", "sort": "ligand exchange", "process": "A model of a step in thermal atomic layer etching. Materials and reagents are varied systematically, so this pair needn't be a known or workable etch.", "surface": "amorphous AlF₃. The reacting atom is one of the top Al atoms, chosen for its low coordination. It starts with 5 F as neighbours, of which 1 F is terminal.", "notation": "Each energy is that of its equation's right side less the left, so it's negative where energy is released. What isn't in square brackets is a gas. acac is acetylacetonate.", "series": [{"series": "On fluorides and fluorinated surfaces, a metal atom takes 2 acac in exchange for the surface's halide", "what_changes": "the surface", "here": "amorphous AlF₃"}, {"series": "On surfaces of AlF₃, a metal atom takes 2 acac in exchange for the surface's halide", "what_changes": "the face or the site", "here": "amorphous AlF₃"}, {"series": "On amorphous AlF₃, one Al atom takes 2 of an anionic ligand in exchange for the surface's halide", "what_changes": "the ligand", "here": "acac"}, {"series": "On amorphous AlF₃, one Al atom takes one acac after another", "what_changes": "their number", "here": 2}], "method": {"slab": "The slab is the lowest of 16 melts that were quenched within about 25 ps by the learned potential PET-MAD with D3(BJ). Both its sides were relaxed in r²SCAN+rVV10 before its lowest atoms were held. For this record DFT relaxed all but the 46 held atoms of the slab's 104 (Al₂₆F₇₈), in a periodic cell of 11.80 by 11.80 Å at 90° (1.39 nm²) that is 30 Å high.", "dft": "Plane-wave PAW DFT in our DFT code, with a cutoff of 570 eV (around which the plane waves fade out), the Γ point alone, Gaussian smearing of 0.02 eV and a dipole correction. Each gas is one molecule in a box, at the same cutoff. Structures were converged on r²SCAN+rVV10's own forces, to 0.03 eV/Å unless a doubt says otherwise, by our optimiser, in which a learned potential only chooses the next point. Each energy is then a single point with a search for lower electronic states, magnetic ones included. The values in HSE06-D3(BJ), rev-vdW-DF2, RPBE and ωB97M-V are such single points on r²SCAN+rVV10's structures, and not those methods' own minima or saddles. RPBE has no dispersion term, so can put a state that dispersion binds, as it does a large adsorbed molecule, far too high.", "search": "Each changed surface was searched with the potential PET-MAD-S 1.6, learned from r²SCAN without spin, with D3(BJ) added, in 144 to 576 relaxations from random starts, short hot dynamics, ligands placed anew and hops of anions. Only forms in which every ligand is whole and bonded to the reacting atom, and no other metal atom has moved by over 1.6 Å, were counted. Those counts include a deeper search, from new starts and with more moves of anions, for the surface with 2 acac on its Al atom and 2 F fewer and the surface without its Al atom and 3 F. The vacancy was also searched without the limit on moves, which gained 0.1 eV at most. Molecules' shapes and spins were searched with the learned potential OrbMol-v2. DFT relaxed the lowest one or few of each, and its own lowest is given. A lower form may exist."}, "known_errors": ["This sort missed our check against the temperatures at which chlorosilanes and TiCl₄ begin to etch fluoride powders, which tests only an order. Over 17 cases, the energy of an atom's whole removal from one flat face in r²SCAN+rVV10 put 28 of 38 like pairs (74%) in the measured order, where the mark was 75% and chance gives 50%. Those cases rest on seven slabs, and no other ligand or sort of surface was tested.", "A search with twice the effort and another seed led DFT to a form of one of the changed surfaces over 0.1 eV lower in 11 of 46 repeated cases (by up to 1.33 eV). Those repeats were made without any deeper search. On halides, slabs with 1.5 to 2.1 times the atoms changed 12 cases' energies by 0.076 eV on average (2.1% of their mean size), and by at most 0.22. VASP, on the same structures and where it found the same total moments, changed 26 cases' energies by 0.035 eV on average (1.3% of their mean size), and by at most 0.18. A finer k-mesh changed 24 cases' energies by 0.007 eV on average (0.2% of their mean size), and by at most 0.08.", "With two or more ligands on the atom, one search alone can miss a far lower form. ", "Molecules and crystals passed our check of the changes between like cases, against measured or tabulated enthalpies, which include the vibrations that these energies lack. r²SCAN+rVV10's mean errors, with their shares of the enthalpies' mean size, were 0.17 eV (5%) for 19 sublimations of halides, 0.10 eV (9%) for 13 gaseous dimers and adducts, 0.31 eV (33%) for 9 gas reactions that each exchange two to four F for Cl (half of it from InF₃ alone) and 0.33 eV (35%) for 4 reactions that form gaseous acetylacetonates. In the first two groups its values mostly lie above the enthalpies. On r²SCAN+rVV10's structures the four shares were 4, 8, 50 and 52% in HSE06-D3(BJ); 11, 10, 39 and 46% in rev-vdW-DF2; 43, 42, 41 and 53% in RPBE; 4, 5, 35 and 24% in ωB97M-V.", "Energies are electronic ones, extrapolated to no smearing, with no zero-point, thermal or entropy terms and no spin–orbit coupling. They hold for this slab and coverage, and the slab's size wasn't varied for this case.", "These are differences between minima. No barrier was calculated, nor any decomposition of the ligands, and each gas is the one written molecule, though some would condense or form larger ones."], "doubts": ["An amorphous surface has many unlike sites, and this is one site of one small model.", "Some of these results are doubtful; see the notes after them."], "values": [{"quantity": "energy to take up the last ligand from its acid", "definition": "[the surface with 1 acac on its Al atom and 1 F fewer] + Hacac → [the surface with 2 acac on its Al atom and 2 F fewer] + HF", "eV": {"r²SCAN+rVV10": -0.58, "HSE06-D3(BJ)": -0.69, "rev-vdW-DF2": -0.49, "RPBE": 0.63, "ωB97M-V": -0.71}, "agreement": "The 4 methods with dispersion agree on the sign, and span 0.22 eV, or 38% of r²SCAN+rVV10's value. RPBE, without dispersion, has the opposite sign to r²SCAN+rVV10."}, {"quantity": "energy for the atom to leave with its ligands", "definition": "[the surface with 2 acac on its Al atom and 2 F fewer] → [the surface without its Al atom and 3 F] + AlF(acac)₂", "eV": {"r²SCAN+rVV10": 4.33, "HSE06-D3(BJ)": 3.98, "rev-vdW-DF2": 3.69, "RPBE": 1.21, "ωB97M-V": 4.3}, "agreement": "The 4 methods with dispersion agree on the sign, and span 0.64 eV, or 15% of r²SCAN+rVV10's value. RPBE, without dispersion, has the same sign as r²SCAN+rVV10."}, {"quantity": "energy for the atom to leave as its plain halide", "definition": "[the starting surface] → [the surface without its Al atom and 3 F] + AlF₃", "eV": {"r²SCAN+rVV10": 4.39, "HSE06-D3(BJ)": 3.93, "rev-vdW-DF2": 3.69, "RPBE": 2.43, "ωB97M-V": 4.2}, "agreement": "The 4 methods with dispersion agree on the sign, and span 0.70 eV, or 16% of r²SCAN+rVV10's value. RPBE, without dispersion, has the same sign as r²SCAN+rVV10."}, {"quantity": "energy of the whole removal from this site", "definition": "[the starting surface] + 2 Hacac → [the surface without its Al atom and 3 F] + AlF(acac)₂ + 2 HF", "eV": {"r²SCAN+rVV10": 3.28, "HSE06-D3(BJ)": 2.83, "rev-vdW-DF2": 2.82, "RPBE": 1.91, "ωB97M-V": 3.02}, "agreement": "The 4 methods with dispersion agree on the sign, and span 0.46 eV, or 14% of r²SCAN+rVV10's value. RPBE, without dispersion, has the same sign as r²SCAN+rVV10."}, {"quantity": "energy to take up the last ligand from another reagent", "definition": "[the surface with 1 acac on its Al atom and 1 F fewer] + Sn(acac)₂ → [the surface with 2 acac on its Al atom and 2 F fewer] + SnF(acac)", "eV": {"r²SCAN+rVV10": -0.81, "HSE06-D3(BJ)": -0.92, "rev-vdW-DF2": -0.75, "RPBE": 0.07, "ωB97M-V": -0.86}, "agreement": "The 4 methods with dispersion agree on the sign, and span 0.17 eV, or 21% of r²SCAN+rVV10's value. RPBE, without dispersion, has the opposite sign to r²SCAN+rVV10."}, {"quantity": "energy of the whole removal from this site by that reagent", "definition": "[the starting surface] + 2 Sn(acac)₂ → [the surface without its Al atom and 3 F] + AlF(acac)₂ + 2 SnF(acac)", "eV": {"r²SCAN+rVV10": 2.82, "HSE06-D3(BJ)": 2.37, "rev-vdW-DF2": 2.3, "RPBE": 0.78, "ωB97M-V": 2.72}, "agreement": "The 4 methods with dispersion agree on the sign, and span 0.52 eV, or 18% of r²SCAN+rVV10's value. RPBE, without dispersion, has the same sign as r²SCAN+rVV10."}], "notes": ["With 2 acac, 1 of the surface's own F has gone to a new site, and that state's energy includes this, on which the methods can differ much."], "states": {"about": "All of these are r²SCAN+rVV10's, unless a key names another method. An atom's number is its place in the cell, and a bonded neighbour is any atom within about 1.3 times the sum of the covalent radii. A slab's gap and edges are those of the whole thin slab at its k-points, surface states and underside included, so they aren't the material's own. Where a molecule has no bound empty level, its LUMO is a state of its box. The dipole is the whole cell's, and is positive where its positive end is on top. Numbers differ from state to state. Positions are those of the reacting atom, its ligands and their bonded neighbours, or of the atoms around a vacancy, with the vacuum along +z.", "each": [{"state": "the starting surface", "formula": "Al₂₆F₇₈", "bonded_neighbours_Å": {"Al17": "F99 1.64, F79 1.80, F37 1.80, F102 1.83, F95 1.86"}, "bonds_that_tie_it_to_the_surface_Å": {"Al17": [1.8, 1.8, 1.83, 1.86]}, "bader_charges_e": {"Al17": 2.64}, "gap_eV": {"r²SCAN+rVV10": 6.56, "HSE06-D3(BJ)": 7.94}, "band_edges_from_the_vacuum_eV": {"r²SCAN+rVV10": {"highest_filled": -9.36, "lowest_empty": -2.8}, "HSE06-D3(BJ)": {"highest_filled": -10.57, "lowest_empty": -2.63}}, "dipole_e_Å": 0.62, "positions_Å": "Al17 8.90 16.93 15.01; F37 7.12 16.92 14.73; F79 10.69 17.07 14.83; F95 8.91 18.77 14.82; F99 8.87 16.38 16.55; F102 8.98 15.66 13.69"}, {"state": "the surface with 1 acac on its Al atom and 1 F fewer", "formula": "Al₂₆C₅H₇O₂F₇₇", "other_starts_relaxed_by_dft_lie_higher_by_eV": [0.02, 0.07, 0.07], "bonded_neighbours_Å": {"Al17": "F37 1.81, F79 1.82, F101 1.94, F95 2.00, O110 1.82, O104 1.83"}, "bonds_that_tie_it_to_the_surface_Å": {"Al17": [1.81, 1.82, 1.94, 2.0]}, "ligands'_bonds_to_metal_atoms_Å": ["acac: O104–Al17 1.83, O110–Al17 1.82"], "rise_from_its_starting_place_Å": 0.14, "bader_charges_e": {"Al17": 2.64, "O104": -1.34, "O110": -1.34, "sum over the ligands": -0.83}, "gap_eV": {"r²SCAN+rVV10": 3.95, "HSE06-D3(BJ)": 4.8}, "dipole_e_Å": 1.84}, {"state": "the surface with 2 acac on its Al atom and 2 F fewer", "formula": "Al₂₆C₁₀H₁₄O₄F₇₆", "other_starts_relaxed_by_dft_lie_higher_by_eV": [0.0, 0.37, 0.52], "bonded_neighbours_Å": {"Al17": "F37 1.77, F100 1.78, O123 1.79, O117 1.83, O103 1.88"}, "bonds_that_tie_it_to_the_surface_Å": {"Al17": [1.77, 1.78]}, "ligands'_bonds_to_metal_atoms_Å": ["acac: O103–Al10 2.06, O103–Al17 1.88, O109–Al14 1.85", "acac: O117–Al17 1.83, O123–Al17 1.79"], "rise_from_its_starting_place_Å": 0.15, "bader_charges_e": {"Al17": 2.62, "O103": -1.42, "O109": -1.34, "O117": -1.35, "O123": -1.36, "sum over the ligands": -1.66}, "gap_eV": {"r²SCAN+rVV10": 3.48, "HSE06-D3(BJ)": 4.34}, "band_edges_from_the_vacuum_eV": {"r²SCAN+rVV10": {"highest_filled": -6.46, "lowest_empty": -2.98}, "HSE06-D3(BJ)": {"highest_filled": -6.96, "lowest_empty": -2.61}}, "dipole_e_Å": 2.45, "positions_Å": "Al10 11.54 17.53 13.40; Al14 8.87 19.77 13.22; Al17 8.70 16.18 15.16; F37 7.07 16.72 14.71; F100 8.86 15.53 13.52; O103 10.36 17.03 15.02; C104 10.90 17.47 16.20; C105 11.62 16.45 16.99; C106 10.80 18.77 16.58; C107 10.07 19.78 15.88; C108 10.35 21.20 16.22; O109 9.21 19.48 15.01; H110 11.22 15.45 16.81; H111 11.60 16.69 18.05; H112 12.68 16.43 16.68; H113 11.38 19.08 17.44; H114 10.31 21.35 17.30; H115 9.67 21.87 15.71; H116 11.39 21.41 15.93; O117 8.39 16.92 16.80; C118 8.15 16.33 17.91; C119 7.75 17.21 19.04; C120 8.27 14.95 18.08; C121 8.59 14.10 17.02; C122 8.77 12.64 17.21; O123 8.77 14.52 15.81; H124 7.65 16.68 19.98; H125 6.79 17.67 18.78; H126 8.47 18.03 19.14; H127 8.09 14.52 19.05; H128 8.56 12.33 18.23; H129 9.81 12.40 16.95; H130 8.13 12.10 16.51"}, {"state": "Hacac", "formula": "C₅H₈O₂", "bonded_neighbours_Å": {"H1": "O8 1.03"}, "bader_charges_e": {"H1": 0.65, "O8": -1.2}}, {"state": "HF", "formula": "HF", "bonded_neighbours_Å": {"H1": "F2 0.92"}, "bader_charges_e": {"H1": 0.72, "F2": -0.72}}, {"state": "the surface without its Al atom and 3 F", "formula": "Al₂₅F₇₅", "other_starts_relaxed_by_dft_lie_higher_by_eV": [0.28, 0.29, 0.43, 0.45, 0.72], "bonded_neighbours_Å": {"F36": "Al21 1.72, Al14 1.96", "F92": "Al14 1.66", "Al10": "F100 1.73, F44 1.73, F66 1.75, F70 1.76, F59 1.83", "Al14": "F92 1.66, F35 1.85, F45 1.86, F66 1.86, F89 1.87, F36 1.96", "Al21": "F26 1.71, F36 1.72, F37 1.75, F42 1.80, F75 1.82", "Al23": "F76 1.71, F97 1.73, F59 1.74, F96 1.76, F34 1.80", "F96": "Al23 1.76, Al16 1.88", "Al16": "F30 1.63, F87 1.76, F88 1.80, F81 1.87, F96 1.88"}, "gap_eV": {"r²SCAN+rVV10": 6.15, "HSE06-D3(BJ)": 7.52}, "dipole_e_Å": 0.1, "positions_Å": "Al10 11.56 5.80 13.32; Al14 8.76 7.96 13.40; Al16 12.35 1.02 14.53; Al21 5.82 6.28 13.56; Al23 10.15 2.70 12.50; F36 7.53 6.43 13.46; F92 8.89 7.92 15.05; F96 10.89 2.07 13.97"}, {"state": "AlF(acac)₂", "formula": "AlC₁₀H₁₄O₄F", "bonded_neighbours_Å": {"Al1": "F2 1.67, O23 1.83, O9 1.83, O17 1.88, O3 1.88"}, "bader_charges_e": {"Al1": 2.61, "F2": -0.88, "O3": -1.32, "O9": -1.35, "O17": -1.32, "O23": -1.35}, "homo_lumo_gap_eV": {"r²SCAN+rVV10": 3.81, "HSE06-D3(BJ)": 4.65}, "positions_Å": "Al1 11.21 10.45 8.78; F2 11.74 11.14 7.36; O3 9.68 9.68 7.99; C4 8.47 10.03 8.08; C5 7.51 9.33 7.17; C6 8.01 11.00 8.98; C7 8.88 11.64 9.86; C8 8.38 12.64 10.85; O9 10.15 11.43 9.89; H10 7.80 9.52 6.14; H11 7.59 8.25 7.33; H12 6.48 9.64 7.32; H13 6.96 11.24 9.02; H14 7.30 12.78 10.79; H15 8.65 12.31 11.86; H16 8.88 13.59 10.69; O17 12.66 11.11 9.79; C18 13.66 10.50 10.25; C19 14.74 11.35 10.85; C20 13.79 9.10 10.23; C21 12.79 8.29 9.71; C22 12.91 6.80 9.73; O23 11.71 8.74 9.18; H24 15.56 10.76 11.25; H25 14.31 11.97 11.64; H26 15.12 12.03 10.08; H27 14.67 8.64 10.65; H28 12.85 6.42 8.71; H29 12.06 6.38 10.28; H30 13.84 6.47 10.19"}, {"state": "AlF₃", "formula": "AlF₃", "bonded_neighbours_Å": {"Al1": "F4 1.63, F3 1.63, F2 1.63"}, "bader_charges_e": {"Al1": 2.6, "F4": -0.87}}, {"state": "Sn(acac)₂", "formula": "SnC₁₀H₁₄O₄", "bonded_neighbours_Å": {"Sn1": "O8 2.15, O22 2.15, O2 2.26, O16 2.26"}, "bader_charges_e": {"Sn1": 1.45, "O22": -1.25}}, {"state": "SnF(acac)", "formula": "SnC₅H₇O₂F", "bonded_neighbours_Å": {"Sn1": "F2 1.96, O9 2.13, O3 2.13"}, "bader_charges_e": {"Sn1": 1.44, "F2": -0.76, "O9": -1.25}}]}, "notes_on_the_results": {"doubts": ["In the surface with 2 acac on its Al atom and 2 F fewer the ligands come within 2.6 Å of their periodic images, so its energy is that of a crowded layer."]}, "run_times": ["r²SCAN+rVV10 relaxation in our DFT code, with the learned potential PET-MAD choosing the steps, 20 runs (100 to 130 atoms): 39 to 467 s each on 16 vCPUs (AMD EPYC, Intel Xeon).", "r²SCAN+rVV10 single point in our DFT code, with a search for lower electronic states, 20 runs (100 to 130 atoms): 46 to 218 s each on 16 vCPUs (AMD EPYC, Intel Xeon, Intel Xeon Platinum 8259CL).", "search for low forms with the learned potential PET-MAD and D3(BJ), 5 runs (100 to 130 atoms): 1,749 to 3,248 s each on 16 vCPUs (AMD EPYC, Intel Xeon).", "search for low forms with the learned potential PET-MAD and D3(BJ), 4 runs (100 to 104 atoms): 1,318 to 2,254 s each on 32 vCPUs (AMD EPYC).", "rev-vdW-DF2 single point in our DFT code, with a search for lower electronic states, 5 runs (100 to 130 atoms): 31 to 156 s each on 16 vCPUs (AMD EPYC, Intel Xeon).", "RPBE single point in our DFT code, with a search for lower electronic states, 5 runs (100 to 130 atoms): 21 to 107 s each on 16 vCPUs (AMD EPYC, Intel Xeon, Intel Xeon Platinum 8259CL).", "HSE06-D3(BJ) single point in our DFT code, with a search for lower electronic states, 2 runs (100 to 104 atoms): 11 s each on one H200.", "ωB97M-V single point in our DFT code, with a search for lower electronic states, 2 runs (100 to 104 atoms): 31 to 33 s each on one H200.", "HSE06-D3(BJ) single point in our DFT code, with a search for lower electronic states, 2 runs (117 to 130 atoms): 257 to 553 s each on 16 vCPUs (AMD EPYC, Intel Xeon).", "ωB97M-V single point in our DFT code, with a search for lower electronic states, 2 runs (117 to 130 atoms): 1,130 to 1,223 s each on 16 vCPUs (Intel Xeon).", "search for a molecule's low forms with the learned potential OrbMol-v2, 6 runs (2 to 30 atoms): 16 to 932 s each on 8 vCPUs (AMD EPYC).", "r²SCAN+rVV10 relaxation of a molecule in our DFT code, with the learned potential OrbMol-v2 choosing the steps, 6 runs (2 to 30 atoms): 12 to 823 s each on 16 vCPUs (AMD EPYC).", "r²SCAN+rVV10 single point of a molecule in our DFT code, with a search for lower electronic states, 4 runs (2 to 16 atoms): 29 to 53 s each on 8 vCPUs (AMD EPYC).", "rev-vdW-DF2 single point of a molecule in our DFT code, with a search for lower electronic states, 4 runs (2 to 16 atoms): 18 to 34 s each on 8 vCPUs (AMD EPYC).", "RPBE single point of a molecule in our DFT code, with a search for lower electronic states, 4 runs (2 to 16 atoms): 9 to 20 s each on 8 vCPUs (AMD EPYC).", "HSE06-D3(BJ) single point of a molecule in our DFT code, with a search for lower electronic states, 4 runs (15 to 30 atoms): 13 to 19 s each on one H200.", "ωB97M-V single point of a molecule in our DFT code, with a search for lower electronic states, 4 runs (15 to 30 atoms): 21 to 32 s each on one H200.", "HSE06-D3(BJ) single point of a molecule in our DFT code, with a search for lower electronic states, 2 runs (2 to 4 atoms): 19 to 20 s each on 8 vCPUs (AMD EPYC).", "ωB97M-V single point of a molecule in our DFT code, with a search for lower electronic states, 2 runs (2 to 4 atoms): 63 to 66 s each on 8 vCPUs (AMD EPYC).", "HSE06-D3(BJ) single point in our DFT code, with a search for lower electronic states (100 atoms): 17 s on one H100.", "ωB97M-V single point in our DFT code, with a search for lower electronic states (100 atoms): 36 s on one H100.", "r²SCAN+rVV10 single point of a molecule in our DFT code, with a search for lower electronic states, 2 runs (29 to 30 atoms): 47 to 77 s each on 16 vCPUs (AMD EPYC).", "rev-vdW-DF2 single point of a molecule in our DFT code, with a search for lower electronic states, 2 runs (29 to 30 atoms): 32 to 62 s each on 16 vCPUs (AMD EPYC).", "RPBE single point of a molecule in our DFT code, with a search for lower electronic states, 2 runs (29 to 30 atoms): 17 to 27 s each on 16 vCPUs (AMD EPYC)."]}